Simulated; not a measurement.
{"series": "Adatoms on two layers of pseudomorphic Au on Ru(0001)", "what_changes": "the adatom", "about": "These values are gathered from the members' own records, and the series may have further members that aren't given here. A pair of members is compared in the methods that have both. The methods disagree on it if two put it in opposite orders, each by more than any stated margin, and it's otherwise too close to tell if one is within that margin. Signs are counted likewise. A percentage is null where the mean size is within the margin. Agreement between methods doesn't show that they're right.", "quantities": [{"quantity": "barrier for hopping, in the easiest direction, in eV", "methods_and_checks": ["Plane-wave PAW in the DFT code. Sites and paths were searched on a learned potential that was corrected to each member's first method, and were converged in every semilocal one, while any hybrid's values are single points. A barrier for hopping is the highest saddle on the lowest route that was found from the adatom's lowest site to a copy of it, less that site's energy. On flat faces, mostly of metals, r²SCAN+rVV10's barriers have a median error of 26% against 87 measurements, which misses our mark of 20%. No strained, capped, alloyed or partly covered metal was among them."], "members": [{"member": "Co", "note": "Its own record lists a doubt, and the adatom is only metastable on the surface. A rearranged structure has an adsorption energy of -3.39 eV in r²SCAN+rVV10. In RPBE its slab has a lower, reconstructed top layer, from which any adsorption energy counts.", "r²SCAN+rVV10": 0.051, "PBEsol": 0.141}, {"member": "Cu", "note": "Its own record lists a doubt, and the adatom is only metastable on the surface.", "r²SCAN+rVV10": 0.09, "PBEsol": 0.076, "RPBE": 0.189}, {"member": "Mo", "r²SCAN+rVV10": 0.284, "PBEsol": 0.382, "RPBE": 0.759}, {"member": "Ru", "note": "Its own record lists a doubt, and the adatom is only metastable on the surface.", "r²SCAN+rVV10": 0.297, "PBEsol": 0.3, "RPBE": 0.757}, {"member": "Au", "note": "Its own record lists a doubt, and the adatom is only metastable on the surface.", "r²SCAN+rVV10": 0.086, "PBEsol": 0.057, "RPBE": 0.144}]}, {"quantity": "barrier for exchange with a surface atom, in eV", "methods_and_checks": ["Plane-wave PAW in the DFT code. Sites and paths were searched on a learned potential that was corrected to each member's first method, and were converged in every semilocal one, while any hybrid's values are single points. In an exchange the adatom takes a surface atom's place, and that atom becomes the adatom. On flat faces, mostly of metals, r²SCAN+rVV10's barriers have a median error of 26% against 87 measurements, which misses our mark of 20%. No strained, capped, alloyed or partly covered metal was among them."], "members": [{"member": "Co", "note": "Its own record lists a doubt, and the adatom is only metastable on the surface. A rearranged structure has an adsorption energy of -3.39 eV in r²SCAN+rVV10. In RPBE its slab has a lower, reconstructed top layer, from which any adsorption energy counts.", "r²SCAN+rVV10": 0.628, "PBEsol": 0.735, "RPBE": 0.302}, {"member": "Cu", "note": "Its own record lists a doubt, and the adatom is only metastable on the surface.", "RPBE": 0.678}]}, {"quantity": "adsorption energy, in eV", "methods_and_checks": ["Plane-wave PAW in the DFT code. Sites and paths were searched on a learned potential that was corrected to each member's first method, and were converged in every semilocal one, while any hybrid's values are single points. An adsorption energy is from the clean slab and the free atom, and is negative where the atom binds. Against 26 measured adsorption energies of metal atoms, nearly all on metals, r²SCAN+rVV10's median error is 26% (0.53 eV; always guessing the measured median gives 15%), and it binds too strongly in 21. That misses our mark of 10%."], "members": [{"member": "Co", "note": "Its own record lists a doubt, and the adatom is only metastable on the surface. A rearranged structure has an adsorption energy of -3.39 eV in r²SCAN+rVV10. In RPBE its slab has a lower, reconstructed top layer, from which any adsorption energy counts.", "r²SCAN+rVV10": -2.902, "PBEsol": -3.03, "RPBE": -2.76}, {"member": "Cu", "note": "Its own record lists a doubt, and the adatom is only metastable on the surface.", "r²SCAN+rVV10": -2.893, "PBEsol": -2.788, "RPBE": -2.348}, {"member": "Mo", "r²SCAN+rVV10": -2.681, "PBEsol": -3.087, "RPBE": -2.845}, {"member": "Ru", "note": "Its own record lists a doubt, and the adatom is only metastable on the surface.", "r²SCAN+rVV10": -3.238, "PBEsol": -3.662, "RPBE": -3.171}, {"member": "Au", "note": "Its own record lists a doubt, and the adatom is only metastable on the surface.", "r²SCAN+rVV10": -2.634, "PBEsol": -2.498, "RPBE": -1.911}], "agreement": {"margin": 0.02, "all methods": {"on_each_member's_sign": {"agree": 5, "disagree": 0}, "on_each_pair's_order": {"agree": 7, "disagree": 2, "too_close_to_tell": 1}}, "PBEsol against r²SCAN+rVV10": {"on_each_member's_sign": {"agree": 5, "disagree": 0}, "on_each_pair's_order": {"agree": 7, "disagree": 2, "too_close_to_tell": 1}, "mean_difference": -0.143, "mean_absolute_difference_as_percent_of_the_mean_size": 8.4, "mean_absolute_difference_in_changes_between_members_as_percent_of_their_mean_size": 114.1}, "RPBE against r²SCAN+rVV10": {"on_each_member's_sign": {"agree": 5, "disagree": 0}, "on_each_pair's_order": {"agree": 7, "disagree": 2, "too_close_to_tell": 1}, "mean_difference": 0.263, "mean_absolute_difference_as_percent_of_the_mean_size": 11.4, "mean_absolute_difference_in_changes_between_members_as_percent_of_their_mean_size": 157.6}}}]}